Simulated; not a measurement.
{"formula": "Ni2CuAl", "space_group": "Fm-3m", "property": "optical response and colour of a metal", "method": {"name": "r²SCAN", "program": "dft", "known_error": "In our tests on 21 metals, its reflectance near 633 nm missed the measured one by 4 percentage points in the median, but by 19 to 28 in copper, TiN and AuAl₂, and in an earlier test by 38 in VN."}, "notes": ["The spectrum is that of independent particles, without local fields or spin–orbit coupling. The free electrons' damping isn't calculated, but taken as 0.1 eV. The transitions between bands are smeared by 0.1 eV, and their lifetimes, which would smooth peaks and dips, are left out.", "A reflectance is a flat surface's at normal incidence, and the colour is that of its mirror reflection in daylight. They and ε are means over polarisations. The film is free-standing and has that mean ε, and the sunlight is AM1.5G. The sphere is far smaller than the wavelength, and a value for a range is a mean over photon energy.", "r²SCAN puts the filled d bands of Cu too high, so any transitions from them begin too low, in a true metal by some tenths of an eV. These are the figures of the magnetic order that is given, and can change much with that order. The plasma energy and colour can be far off if the moments are false.", "The lowest plasmon is taken as the first energy at which ε₁ rises through zero with an ε₂ under 2, or under 5 if that zero is sharp. The strongest peak of energy loss can lie far higher. Over 8 eV ε₁ often grazes zero, so the plasmon can be many eV wide, and another zero could have counted. Its energy hasn't been tested against measurement."], "caution": "The crystal's structure or ground state is in some doubt; see the notes after the results.", "structure": {"cell": {"a": 5.647}, "sites": [["Ni", "8c", 0.25, 0.25, 0.25], ["Cu", "4a", 0, 0, 0], ["Al", "4b", 0.5, 0.5, 0.5]], "relaxed_in": "r²SCAN", "starting_structure": "a calculated one from the Alexandria database"}, "values": {"unscreened_plasma_energy_of_free_electrons_eV": 6.38, "lowest_plasmon_eV": 16.38, "interband_onset_eV": null, "reflectance_percent": {"450 nm": 50, "550 nm": 56, "633 nm": 60, "650 nm": 60}, "permittivity_at_633_nm": {"ε1": -6.8, "ε2": 14}, "interband_ε2": {"0.5 eV": 27, "0.75 eV": 20, "1 eV": 20, "1.25 eV": 20, "1.5 eV": 16, "2 eV": 13, "3 eV": 7.1, "5 eV": 7.3}, "plasmonic_quality_−ε1/ε2_at_633_nm": 0.48, "colour_CIELAB": {"L*": 80, "a*": 0, "b*": 6, "C*": 6}, "sunlight_absorbed_by_an_opaque_piece_percent": 36, "daylight_through_a_10_nm_film_percent": 33, "absorption_of_a_small_sphere_in_water_um2_per_um3": {"400 to 700 nm": 26, "700 to 1350 nm": 6.1}, "mean_interband_ε2_from_800_to_2500_nm": 20}, "ground_state": {"method": "r²SCAN", "program": "dft", "energy_above_hull_meV_per_atom": 24, "magnetic_order": "ferromagnetic", "kind_of_order_is_decided_in_this_method": false}, "notes_on_the_results": {"notes": ["The mean ε₁ first rises through zero at 3.57 eV, but with an ε₂ of 6.1 that is too damped to count as a plasmon. The lowest zero that is sharp, or has little loss, is the plasmon at 16.38 eV.", "Up to 8 eV, the mean ε₂ of the transitions between bands has a local peak of 9.9 at 4.6 eV. It is already over 1 at 0.3 eV, the lowest energy that is looked at, so no onset is given. A clear window, in which it stays under 1 just above the plasmon, is looked for only where the plasmon lies under 5 eV.", "Between 0.5 and 5 eV, a small sphere of it in water absorbs with its most prominent peak at 3.60 eV, where its cross-section for each volume is 47 μm² per μm³ and ε is 0.10 + 6.0i. The sphere's plasmon needs ε₁ near −3.5 and a small ε₂.", "The remaining notes are on the crystal's structure and ground state.", "The crystal lies 24 meV per atom above another structure of this formula, one built by analogy with a form of Pt₂CuAl, in space group P4/mmm.", "The magnetic order is undecided, since the lowest states are too close to rank with confidence. DFT often gives a metal weak moments that the real one lacks, so this one's may not be real."]}, "run_times": {"this_property": ["r²SCAN single point with independent-particle optics (4 atoms, 17×17×17 k-mesh, 57 bands, k·p interpolation between the k-points, spin-polarised): 2.4 min on 4 vCPUs (Intel Xeon)."]}}